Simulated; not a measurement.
{"formula": "Tl5BiS4", "space_group": "C2/m", "property": "spin–orbit splittings at the band edges", "method": {"name": "r²SCAN with spin–orbit coupling", "program": "dft", "known_error": "In our tests on 11 semiconductors with no atom heavier than tellurium, r²SCAN's split-off energies were typically 5% under the measured ones (in Carrier and Wei, arXiv:cond-mat/0403409), while its gaps are usually too narrow, and its spin splittings have had only one test against measurement (Sakano et al., arXiv:1205.3005)."}, "notes": ["The bands, and so the gap, were made self-consistent with spin–orbit coupling, with no atom moved.", "The crystal has an inversion, which with time reversal keeps every level twofold, so no band's spins are split.", "Coordinates of k are in the reciprocal axes of the conventional cell.", "The remaining notes are on the crystal's structure and ground state.", "Without spin–orbit coupling, the gap in r²SCAN+rVV10 of a compound of Pb, Bi or Po can be far wider than the real one, as it is in PbTe and Bi₂Te₃.", "With spin–orbit coupling a gap in r²SCAN+rVV10 is usually too narrow, so it needn't be nearer the real one than the gap without."], "values": {"r²SCAN_gap_without_the_coupling_eV": 0.69, "r²SCAN_gap_with_the_coupling_eV": 0.52, "valence_top_at": "zone-boundary point k = (1, 0, 0)", "conduction_bottom_at": "zone-boundary point k = (0.5, 0.5, 0)", "valence_spin_splitting_meV": 0, "valence_spin_splitting_coefficient_α_eV_Å": 0, "conduction_spin_splitting_meV": 0, "conduction_spin_splitting_coefficient_α_eV_Å": 0}, "structure": {"cell": {"a": 17.992, "b": 4.122, "c": 8.269, "beta": 111.9}, "sites": [["Tl", "2a", 0, 0, 0], ["Tl", "4i", 0.3014, 0, 0.1897], ["Tl", "4i", 0.3459, 0, 0.7121], ["Bi", "2c", 0, 0, 0.5], ["S", "4i", 0.1619, 0, 0.5354], ["S", "4i", 0.4664, 0, 0.2477]], "relaxed_in": "r²SCAN+rVV10", "starting_structure": "a calculated one from the Alexandria database"}, "ground_state": {"method": "r²SCAN+rVV10", "program": "dft", "energy_above_hull_meV_per_atom": 22, "magnetic_order": "none"}, "notes_on_the_results": {"notes": ["Without the coupling, neither edge is a threefold level that lies clear of the other bands, so no split-off energy is given."]}, "run_times": {"this_property": ["r²SCAN single point, 2 runs (10 atoms): 4 s (36 k-points) and 21 s (135 k-points) on 4 vCPUs (AMD EPYC).", "r²SCAN single point with band energies, 2 runs (10 atoms, 80 k-points): 5 s (bands at 65 k-points) and 12 s (bands at 158 k-points) on 16 vCPUs.", "r²SCAN single point with band energies (10 atoms, 80 k-points, bands at 15 k-points): 9 s on 4 vCPUs (AMD EPYC).", "r²SCAN+SOC single point with band energies (10 atoms, 60 k-points, with a search for the band edges over many further k-points): 12 s on 16 vCPUs (AMD EPYC).", "Together these used 10 vCPU-minutes."]}}